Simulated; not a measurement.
{"formula": "Ca5CdPb3", "space_group": "P6_3/mcm", "property": "dilute substitutional solute", "of": {"solute": "W"}, "method": {"name": "r²SCAN supercell, relaxed in a fixed cell and corrected for its strain", "program": "dft", "known_error": "In pure non-magnetic metals, plain r²SCAN missed 22 measured heats of solution by 0.13 eV on average and up to 0.5, 32 changes of volume by 0.6 Å³ and up to 3.8, with transition metals' the worst, and 18 bindings with a vacancy by 0.07 eV and up to 0.2, and all three heats at saturation were 0.3 to 0.7 eV too high; no compound was checked."}, "notes": ["One atom of W took the place of one of Ca or Cd or Pb in a supercell of 54 atoms that repeats every 9.5 Å, and the atoms were relaxed in the fixed cell. Each of four unlike sites was calculated.", "An element's sites are numbered in the order in which the structure lists them.", "The values leave out spin–orbit coupling."], "structure": {"cell": {"a": 9.53, "c": 6.914}, "sites": [["Ca", "4d", "1/3", "2/3", 0], ["Ca", "6g", 0.2844, 0, 0.25], ["Cd", "2b", 0, 0, 0], ["Pb", "6g", 0.6231, 0, 0.25]], "relaxed_in": "r²SCAN", "starting_structure": "a calculated one from the Materials Cloud three-dimensional crystals database, as copied in the data set Massive Atomic Diversity"}, "values": {"heat_of_solution_from_its_element_eV": null, "heat_of_solution_at_saturation_eV": null, "change_of_volume_Å3_per_solute_atom": null}, "ground_state": {"method": "r²SCAN", "program": "dft", "energy_above_hull_meV_per_atom": 38, "magnetic_order": "none"}, "notes_on_the_results": {"notes": ["With the W on Ca2, a check fails. Of the 36 atoms over 5.4 Å away, it moves 5 by more than the 0.5 Å that is allowed. The largest such move is Cd's 0.73 Å, so the supercell may be too small for it, or the crystal unstable. The crystal itself has a lower form, into which the defect lets it relax. With the atom put back, the supercell of 54 atoms relaxes to 4 meV per atom under the crystal, or 0.22 eV in all. There Cd has moved furthest, by 0.46 Å, and to within 0.1 Å the space group is P1. In a metal, so small a gain may come from the sampling of k-points. With the W on Cd, a check fails. Of the 39 atoms over 5.5 Å away, it moves 4 by more than the 0.5 Å that is allowed. The largest such move is Cd's 0.65 Å, so the supercell may be too small for it, or the crystal unstable. The crystal itself has a lower form, into which the defect lets it relax. With the atom put back, the supercell of 54 atoms relaxes to 4 meV per atom under the crystal, or 0.22 eV in all. There Cd has moved furthest, by 0.64 Å, and to within 0.1 Å the space group is C222_1. In a metal, so small a gain may come from the sampling of k-points. So the numbers below are only as calculated, and none counts as a value.", "Its heat of solution on Ca2 is 3.25 eV, counted from bcc W (space group Im-3m). By these energies the host lies above a mixture of other phases, and so can't grow in equilibrium. The conditions that those would set stand in for its growth, and of them the one that favours the solute most is taken, with a chemical potential, counted from the element at 0 K, of −0.84 eV for Ca, in equilibrium with solid Ca₂Pb from the Materials Project and solid CaPb from the Materials Project. The heat would be 3.36 eV on Ca1, 3.94 eV on Cd and 4.33 eV on Pb, in the growth that favours each. So those differences needn't be site preferences. The W prefers the site of Ca2 to that of Cd by 0.69 eV where the host is grown poorest in Ca or Cd or Pb. None of the compounds of W that were calculated would form first in that growth, so the heat at saturation is the same. The higher the heat at saturation, the less dissolves. The host lies 38 meV per atom above its competing phases of other formulas, and is taken as level with them for the chemical potentials, which is a convention: setting them by the host and some of those phases could move a heat by many times that much.", "With the W on Ca2, relaxing moves the nearest atoms: 2 Cd by 0.28 to 0.67 Å inwards; 5 Pb by between 0.47 Å inwards and 0.02 Å outwards; 4 Ca by between 0.11 Å inwards and 0.07 Å outwards. The W ends 0.41 Å off the site, and as nearest neighbours has 2 Cd at 2.83 Å, 5 Pb at 2.83 to 3.45 Å and 5 Ca at 3.42 to 4.20 Å. By the cell's stress and the host's bulk modulus, each atom of W would shrink the crystal by 19.1 Å³, or 63% of a mean atom's volume. For the fixed cell's strain, 0.02 eV has been taken off its energy there. For a large misfit, larger cells changed the heats by up to 0.2 eV in our three tests, and may change them by more. The solute is set against the supercell relaxed without it, which lies 0.22 eV under the undistorted crystal. The W has a moment of 1.33 μB. A real solute's may fluctuate or be screened, which this calculation can't show, and its size and heat depend on it. The cell has a net moment of 1.18 μB, along the solute's.", "On Ca1 the W would change the volume by −19.4 Å³, has a moment of 1.97 μB, and has 6 Pb at 3.08 Å and 8 Ca at 3.27 to 4.01 Å.", "With the W on Pb, a check fails. Of the 36 atoms over 5.2 Å away, it moves 4 by more than the 0.5 Å that is allowed. The largest such move is Pb's 1.20 Å, so the supercell may be too small for it, or the crystal unstable. The crystal itself has a lower form, into which the defect lets it relax. With the atom put back, the supercell of 54 atoms relaxes to 4 meV per atom under the crystal, or 0.22 eV in all. There Cd has moved furthest, by 0.47 Å, and to within 0.1 Å the space group is Cm. In a metal, so small a gain may come from the sampling of k-points. That bears only on a much dearer site's figure.", "No site between the atoms was calculated. Each cell was relaxed again after the W had been pushed 0.3 Å off its place, so that no symmetry could hold it. That lowered the cell's energy by 0.13 eV for the lone W on Ca2, 0.24 eV for the lone W on Cd and 0.60 eV for the lone W on Pb, and the results above are for those forms. A lower form may still have been missed. Zero-point motion and the entropy of vibrations are left out."]}, "run_times": {"this_property": ["Choice of a supercell: 1 s on 16 vCPUs (AMD EPYC).", "r²SCAN single point, 20 runs: from 14 s (18 atoms, 324 k-points) to 14 min (54 atoms, 108 k-points, spin-polarised) on 16 vCPUs (Intel Xeon), summing to 91 min.", "r²SCAN single point, 3 runs (54 atoms, 108 k-points, spin-polarised): 10 to 18 min each on 32 vCPUs (Intel Xeon), summing to 38 min.", "r²SCAN relaxation in a fixed cell, 19 runs (54 atoms, 18 k-points): from 50 s (8 steps) to 29 min (spin-polarised, 17 steps) on 16 vCPUs (Intel Xeon), summing to 1.9 h.", "Together these used 75 vCPU-hours.", "Its runs, timed or not, include those on the perfect crystal, but not any shared ones behind its elements' energies and its competing phases."]}}